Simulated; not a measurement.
{"formula": "BaY2Te4", "space_group": "Pnma", "property": "lattice thermal conductivity", "of": {"temperature_K": 300}, "method": {"name": "the phonons' Boltzmann equation with three-phonon, four-phonon and isotope scattering, and wave-like tunnelling between branches, on forces from r²SCAN+rVV10", "program": "The DFT code, phono3py 4.13 and FourPhonon 1.3, with our own scripts for the force constants", "known_error": "In our test of r²SCAN near 300 K on 44 crystals that are bonded in three dimensions, it lay typically 13% above single crystals' measured values and 50% above polycrystals', and one in ten was off by a factor of 2."}, "notes": ["The conductivity is a mean over directions, for the perfect lattice as it is at 0 K, whether or not that survives to this temperature.", "The force constants were fitted to the forces in 50 randomly displaced supercells, with Born charges found by perturbation theory with r²SCAN.", "The strongest bonds set the cubic forces' share, which says little of a loosely held atom.", "The carriers' medians are weighted by the heat that each mode carries, and that of the free path needn't be the product of the other two. These medians follow whichever modes still carry the heat, so more scattering can raise them.", "The carriers' speed along a direction is only its part that way, and the figures that name no direction are of the mean.", "Branches are counted from the lowest at each wavevector.", "The phonons' mesh has 195 wavevectors, and a listed mode's share of the heat is that of all its equivalent wavevectors together. The modes nearest Γ also stand for the longer waves that the mesh misses, so their shares, and those of the lowest frequencies, depend on the mesh.", "Tunnelling between branches is in the conductivity, and is left out of the shares of the heat and of the medians.", "An element's sites are numbered in the order in which the structure lists them.", "Wavevectors q are in the reciprocal axes of the conventional cell.", "The values leave out spin–orbit coupling.", "The remaining notes are on the crystal's structure and ground state.", "Without spin–orbit coupling, a narrow gap in r²SCAN+rVV10 of a compound of Sb, Te, Hg or Tl can be too wide as well as too narrow.", "With spin–orbit coupling a gap in r²SCAN+rVV10 is usually too narrow, so it needn't be nearer the real one than the gap without."], "caution": "The crystal's structure or ground state is in some doubt; see the notes after the results.", "values": {"conductivity_W_per_m_K": 1.8, "conductivity_by_axis_W_per_m_K": {"a": 1.2, "b": 2.8, "c": 1.4}, "isotopically_pure_conductivity_W_per_m_K": 1.8, "conductivity_in_100_nm_grains_W_per_m_K": 1.3, "conductivity_by_axis_within_one_100_nm_grain_W_per_m_K": {"a": 0.9, "b": 2.2, "c": 0.97}, "frequency_below_which_heat_is_carried_in_100_nm_grains_cm-1": {"50%": 44, "90%": 94}, "percent_of_heat_by_the_lowest_three_branches_in_100_nm_grains": 34, "lattice_thermal_diffusivity_mm2_per_s": 1.6, "isochoric_heat_capacity_MJ_per_m3_K": 1.14, "heat_carriers": {"median_free_path_nm": 22, "median_speed_km_per_s": 1.7, "median_lifetime_ps": 13, "percent_of_heat_capacity_that_carries_half_the_heat": 1.6}, "heat_carriers_along_the_best_direction": {"median_speed_km_per_s": 1.1, "median_lifetime_ps": 11, "percent_of_heat_capacity_that_carries_half_the_heat": 2.1}, "heat_carriers_along_the_worst_direction": {"median_speed_km_per_s": 1.2, "median_lifetime_ps": 14, "percent_of_heat_capacity_that_carries_half_the_heat": 0.64}, "frequency_below_which_heat_is_carried_cm-1": {"50%": 37, "90%": 88}, "percent_of_heat_by_frequency_cm-1": {"0 to 20": 17, "20 to 40": 37, "40 to 60": 23, "60 to 80": 9, "80 to 100": 7, "100 to 120": 2, "over 120": 5}, "percent_of_heat_by_branch": {"1": 16, "2": 15, "3": 12, "4": 9, "5": 5, "6": 5, "7 to 84": 38}, "modes_that_carry_the_most_heat": [{"branch": 3, "at": "q = (0, 1/13, 0)", "equivalent_wavevectors": 2, "frequency_cm-1": 21, "speed_km_per_s": 3.6, "lifetime_ps": 74, "percent_of_heat": 4.6}, {"branch": 1, "at": "q = (1/5, 1/13, 1/3)", "equivalent_wavevectors": 8, "frequency_cm-1": 19, "speed_km_per_s": 1.9, "lifetime_ps": 47, "percent_of_heat": 2.5}, {"branch": 4, "at": "q = (0, 0, 1/3)", "equivalent_wavevectors": 2, "frequency_cm-1": 25, "speed_km_per_s": 3.4, "lifetime_ps": 33, "percent_of_heat": 2.4}, {"branch": 4, "at": "q = (1/5, 0, 1/3)", "equivalent_wavevectors": 4, "frequency_cm-1": 29, "speed_km_per_s": 3.2, "lifetime_ps": 23, "percent_of_heat": 2.3}, {"branch": 2, "at": "q = (0, 1/13, 1/3)", "equivalent_wavevectors": 4, "frequency_cm-1": 17, "speed_km_per_s": 1.9, "lifetime_ps": 72, "percent_of_heat": 2.3}, {"branch": 5, "at": "q = (0, 1/13, 1/3)", "equivalent_wavevectors": 4, "frequency_cm-1": 34, "speed_km_per_s": 3.4, "lifetime_ps": 21, "percent_of_heat": 2.2}, {"branch": 3, "at": "q = (1/5, 1/13, 0)", "equivalent_wavevectors": 4, "frequency_cm-1": 27, "speed_km_per_s": 3.5, "lifetime_ps": 22, "percent_of_heat": 2.1}, {"branch": 3, "at": "q = (1/5, 0, 0)", "equivalent_wavevectors": 2, "frequency_cm-1": 17, "speed_km_per_s": 3.5, "lifetime_ps": 32, "percent_of_heat": 1.4}], "heat_capacity_weighted_anharmonic_linewidth_percent_of_frequency": 1.3, "cubic_forces_at_classical_thermal_displacements_percent_of_harmonic": 20, "four_phonon_percent_of_heat_carrying_phonons_scattering": 8, "tunnelling_percent_of_conductivity": 10}, "structure": {"cell": {"a": 13.708, "b": 4.458, "c": 16.193}, "sites": [["Ba", "4c", 0.2385, 0.25, 0.1695], ["Y", "4c", 0.059, 0.25, 0.3906], ["Y", "4c", 0.0815, 0.25, 0.9036], ["Te", "4c", 0.0914, 0.25, 0.5765], ["Te", "4c", 0.2956, 0.25, 0.8387], ["Te", "4c", 0.3723, 0.25, 0.5292], ["Te", "4c", 0.4726, 0.25, 0.284]], "relaxed_in": "r²SCAN+rVV10", "starting_structure": "a measured one from the Crystallography Open Database"}, "ground_state": {"method": "r²SCAN+rVV10", "program": "dft", "energy_above_hull_meV_per_atom": 0, "magnetic_order": "none"}, "notes_on_the_results": {"notes": ["The conductivity would be 10% higher without four-phonon scattering, and 2% lower in the relaxation-time approximation.", "Our own correction for the longest sound waves, which phono3py's mesh samples poorly, gives 11% of the conductivity.", "The grains' walls are taken to scatter every phonon. The conductivity in grains includes 0.18 W/(m K) of tunnelling, which was calculated again with the walls' scattering added to the modes' widths. The values by axis within one grain include tunnelling.", "Tunnelling isn't calculated again for the mean values without four-phonon scattering and with one isotope of each element, but is held at 0.18 W/(m K).", "By the fitted force constants, the lowest optical mode at Γ is 31 cm⁻¹, moving the atoms mostly along a, with 62% of its kinetic energy on Te (22% on Te4 and 17% on Te2), 22% on Y (14% on Y1) and 16% on Ba; and the lowest mode of the waves that double the cell, at q = (0, 0, 1/2), is 17 cm⁻¹, moving the atoms mostly along a, with 62% of its kinetic energy on Te (16% on Te4 and 16% on Te1), 22% on Y (12% on Y1 and 10% on Y2) and 16% on Ba. Under 40 cm⁻¹ the fit can be off by tens of cm⁻¹, and can hide a weak instability. A mode can be low because its atoms are heavy, so these shares needn't show which atom is held most loosely.", "A separate calculation of its harmonic spectrum, by frozen waves, found no imaginary mode at its own wavevectors.", "The remaining notes are on the crystal's structure and ground state.", "The ground state's band edges weren't searched for again with spin–orbit coupling, so its gap with that may be too wide."]}, "run_times": {"this_property": ["Drawing of randomly displaced supercells: 2 s on 4 vCPUs (AMD EPYC).", "r²SCAN+rVV10 single point, 54 runs: from 24 s (112 atoms, 1 k-point) to 3.1 min (140 atoms, 2×2×2 k-mesh) on 16 vCPUs, summing to 38 min.", "r²SCAN DFPT permittivity and Born charges with their ground state (28 atoms, 24 k-points, further k-points of its own for the field's response): 2.7 min on 16 vCPUs (AMD EPYC).", "phono3py and FourPhonon, phonon Boltzmann transport with three-phonon scattering and randomly sampled four-phonon processes, after a fit of force constants to given forces (28 atoms, 195 three-phonon q-points): 6.9 min on 16 vCPUs (AMD EPYC).", "Together these used 13 vCPU-hours."]}}